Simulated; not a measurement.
{"material": "amorphous SiO₂/largely crystalline HfO₂ with an oxide layer of Al", "family": "dipole layers between amorphous silica and largely crystalline hafnia", "design": {"dopant": "Al", "codopant": null, "share": 50}, "added_cations_1e14_per_cm2": {"Al": 7.26}, "method": "Learned potentials made this structure. NEP89 quenched the two films, and PET-MAD relaxed them, and then, with every mass set to 25 u, melted the middle of the stack at 5000 K, held it at 3200 K for 4.5 ps, cooled it to 1400 K in 9 ps and then to 100 K, and relaxed it. r²SCAN at 500 eV (PAW, Γ point, dipole correction) then relaxed it for up to 12 steps, towards 0.12 eV/Å. Atoms tagged 0 stayed where the potentials put them, and those tagged 2 moved as one body. The undoped stacks' and crystalline oxides' values were calculated beforehand in the DFT code, with the same PAW files. A threshold shift is the vacuum step of a blank, which is the same stack with a layer of HfO₂, less this stack's.", "check_against_measurements": "This method missed its check: for six elements, differences between mean shifts were 0.32 V off, where 0.25 was allowed and predicting no change gives 0.44. That supports a large change's direction, and not its size. The other quantities are unchecked. Measured with Al alone, in other stacks: +40 mV for each 10¹⁴/cm² (Suarez-Segovia et al., IEEE Electron Device Letters), and +0.12 V for 0.56 nm of its oxide (Zheng et al., IEEE Transactions on Electron Devices, 2022).", "limits": "There is no silicon channel, gate metal or fixed charge, and the layer was put at the interface by hand. The potentials have no explicit long-range electrostatics. PET-MAD's energies favour large dipoles more than r²SCAN's do, so it probably exaggerates differences between layers. The slab's free faces can set its gap. The melt's height is fixed by an assumed volume for each oxide, which the added thickness mostly repeats.", "note": "This is one small glass. Its step scatters from glass to glass by 0.6 to 1.2 V, depending on the layer, so only the mean of many is a prediction. A state's shares are as the DFT code divides it among the atoms, and another division would give other shares.", "zero_of_the_shifts": "The blank only adds HfO₂ to HfO₂, which should shift nothing, yet its vacuum step lies 0.26 ± 0.05 V from that of the stack with no layer, for an unknown cause. So the zero of these shifts is unsure by about that much, and those from the blank were mostly more negative than the measured ones.", "threshold_shift_of_all_cells_V": {"mean": 0.183, "standard_error": 0.08, "cells": 128, "mean_from_the_stack_with_no_layer": 0.448}, "r2SCAN": {"vacuum_step_hafnia_less_silica_eV": -0.728, "slab_gap_eV": 4.53, "highest_filled_state_shares": {"O": 0.96, "Si": 0.0, "Hf": 0.04, "Al": 0.0}, "lowest_empty_state_shares": {"O": 0.42, "Si": 0.01, "Hf": 0.56, "Al": 0.01}, "threshold_shift_V": -0.962, "largest_force_left_eV_per_angstrom": 0.083, "dopants": {"Al": {"effective_coordination_number": 3.94, "oxygen_bond_angstrom": 1.779, "share_of_its_oxygens_on_Si": 0.38, "share_of_its_oxygens_on_Hf": 0.58}}, "Si_O_Si_bridges": 43, "oxygens_on_one_Si": 10, "O_O_bonds": 0}, "structure_from_the_learned_potentials": {"cell_angstrom": [10.5, 10.5, 28.0], "elements": "O O O O O O O O O Si O O Si Si O Si Si Si O O O O O O O Si O O O O O Si O O O O O O O O O O Si Si Si O Si O O O Si O O O Si Si O O Si Si Si O Si O Si Si O O Si O Si Si O Hf O O O O O O O Hf Hf O O O Hf Hf O Hf O O O Hf Hf O Hf O O O Hf O O O O O O Hf O O O O Hf O O Hf O Hf Hf O O O O Hf O Hf O O O O O Hf O Hf Hf O Hf Hf O Hf O Hf O O O O O Al O O Al Al Al O Al O O O Al Al O O O Al", "tags": "10010001001010111010110111011000110111100011001000000010111011111011000022212112122111212112221111111212121121222111112212211211122222122122212211111111111111111111", "positions_angstrom": [[10.141, 1.914, 10.634], [7.977, 2.748, 6.658], [0.426, 9.484, 7.241], [4.429, 8.878, 12.959], [2.584, 2.646, 5.531], [4.185, 0.449, 5.992], [9.515, 9.741, 5.054], [1.848, 5.496, 9.812], [2.039, 4.202, 7.557], [7.746, 1.691, 7.854], [1.302, 1.057, 12.691], [6.371, 1.012, 7.397], [3.197, 1.754, 8.976], [0.568, 9.525, 5.614], [5.945, 5.592, 15.392], [5.05, 4.356, 9.013], [0.914, 7.555, 12.177], [9.56, 9.828, 8.028], [6.07, 4.823, 12.757], [1.297, 8.131, 5.117], [8.312, 6.205, 9.914], [4.164, 0.575, 9.531], [8.597, 4.931, 5.417], [8.178, 0.575, 11.498], [7.714, 2.206, 9.419], [10.073, 8.754, 14.793], [0.085, 3.268, 6.029], [7.985, 8.342, 11.498], [4.881, 4.261, 10.627], [8.351, 9.051, 7.273], [9.152, 0.88, 7.858], [5.559, 10.349, 6.65], [8.117, 3.285, 11.79], [10.342, 7.256, 11.022], [2.138, 6.81, 7.293], [2.216, 2.131, 10.248], [9.318, 9.511, 9.609], [9.871, 0.463, 17.292], [1.463, 6.083, 12.617], [9.245, 4.48, 8.001], [2.243, 1.184, 7.683], [7.773, 6.522, 7.368], [8.773, 6.951, 11.246], [3.842, 8.123, 11.703], [9.147, 3.828, 6.492], [1.614, 5.299, 5.234], [7.655, 4.529, 12.738], [8.038, 7.598, 5.031], [1.598, 0.23, 5.281], [6.657, 4.666, 8.628], [1.607, 3.85, 6.039], [4.051, 5.562, 8.551], [10.165, 6.702, 6.397], [6.602, 9.758, 5.51], [8.536, 2.026, 10.827], [1.216, 6.734, 5.958], [8.603, 9.335, 14.71], [6.624, 9.925, 9.886], [5.089, 9.756, 9.421], [2.69, 1.112, 6.114], [4.67, 5.029, 12.022], [2.214, 8.343, 11.678], [8.032, 9.71, 10.627], [4.398, 8.604, 10.283], [1.055, 2.059, 11.446], [8.066, 5.465, 8.548], [4.291, 2.946, 8.555], [8.481, 5.884, 12.424], [8.619, 6.443, 5.995], [5.19, 9.317, 7.882], [2.451, 5.576, 8.305], [8.099, 9.102, 5.661], [5.642, 3.998, 21.151], [4.172, 7.498, 22.539], [2.877, 2.252, 22.914], [4.279, 9.452, 18.757], [5.319, 9.248, 22.964], [6.89, 3.547, 17.11], [0.078, 8.154, 13.386], [8.172, 4.0, 20.961], [7.278, 0.014, 17.109], [6.759, 5.748, 21.442], [1.508, 2.251, 21.439], [6.917, 2.273, 19.218], [9.604, 5.817, 18.098], [1.791, 7.495, 17.368], [1.509, 9.25, 21.437], [2.905, 4.003, 18.869], [0.07, 2.248, 22.965], [3.293, 0.69, 18.836], [2.743, 5.814, 15.397], [2.878, 9.253, 22.911], [2.876, 5.754, 22.913], [4.172, 0.498, 22.541], [0.514, 2.148, 17.585], [7.242, 5.606, 19.322], [8.258, 3.892, 18.617], [4.727, 7.047, 18.167], [5.31, 2.842, 14.889], [4.404, 4.335, 17.585], [4.467, 6.161, 16.371], [2.922, 7.5, 20.954], [1.74, 9.319, 19.278], [5.317, 5.748, 22.964], [1.916, 0.538, 17.372], [8.127, 5.751, 22.918], [9.48, 2.248, 18.998], [8.296, 7.297, 18.78], [0.392, 4.001, 21.152], [7.011, 9.232, 19.318], [0.393, 7.5, 21.151], [0.071, 9.25, 22.964], [9.423, 7.5, 22.544], [9.56, 8.984, 18.716], [1.724, 2.256, 19.276], [5.866, 8.996, 17.512], [9.513, 3.501, 16.803], [0.647, 9.336, 17.452], [4.171, 3.997, 22.542], [8.172, 0.5, 20.96], [7.203, 7.615, 17.222], [8.129, 2.252, 22.919], [8.174, 7.499, 20.96], [9.686, 3.083, 14.93], [2.137, 5.821, 19.35], [6.76, 2.25, 21.444], [4.725, 1.289, 17.208], [5.894, 10.498, 14.946], [3.27, 4.444, 12.694], [2.922, 0.5, 20.955], [5.644, 0.5, 21.152], [9.425, 0.498, 22.543], [0.394, 0.5, 21.148], [1.508, 5.751, 21.438], [3.039, 7.687, 18.944], [5.319, 2.249, 22.969], [6.76, 9.249, 21.441], [8.42, 0.352, 18.767], [5.646, 7.499, 21.151], [9.422, 3.999, 22.546], [8.128, 9.252, 22.917], [0.64, 5.84, 16.736], [2.92, 4.0, 20.958], [0.07, 5.75, 22.967], [0.933, 3.571, 12.063], [4.608, 8.302, 15.894], [3.382, 0.393, 14.748], [1.897, 4.836, 11.388], [1.479, 4.068, 17.419], [8.447, 1.606, 14.86], [7.656, 0.149, 15.33], [4.767, 1.347, 15.441], [5.507, 2.745, 18.048], [0.898, 2.078, 15.324], [1.625, 0.716, 14.426], [0.776, 9.819, 15.196], [10.222, 7.72, 16.052], [7.967, 4.159, 14.291], [6.502, 3.959, 15.405], [4.511, 9.434, 14.553], [4.239, 2.433, 19.299], [0.42, 4.895, 14.868], [4.272, 6.565, 11.79], [1.987, 5.102, 14.023]]}, "structure_after_r2SCAN": {"cell_angstrom": [10.5, 10.5, 28.0], "elements": "O O O O O O O O O Si O O Si Si O Si Si Si O O O O O O O Si O O O O O Si O O O O O O O O O O Si Si Si O Si O O O Si O O O Si Si O O Si Si Si O Si O Si Si O O Si O Si Si O Hf O O O O O O O Hf Hf O O O Hf Hf O Hf O O O Hf Hf O Hf O O O Hf O O O O O O Hf O O O O Hf O O Hf O Hf Hf O O O O Hf O Hf O O O O O Hf O Hf Hf O Hf Hf O Hf O Hf O O O O O Al O O Al Al Al O Al O O O Al Al O O O Al", "tags": "10010001001010111010110111011000110111100011001000000010111011111011000022212112122111212112221111111212121121222111112212211211122222122122212211111111111111111111", "positions_angstrom": [[10.257, 1.85, 10.617], [7.977, 2.748, 6.658], [0.426, 9.484, 7.241], [4.739, 9.026, 12.854], [2.584, 2.646, 5.531], [4.185, 0.449, 5.992], [9.515, 9.741, 5.054], [1.862, 5.478, 9.809], [2.039, 4.202, 7.557], [7.746, 1.691, 7.854], [1.598, 1.063, 12.589], [6.371, 1.012, 7.397], [3.245, 1.764, 8.944], [0.568, 9.525, 5.614], [6.427, 5.896, 15.175], [5.056, 4.36, 8.994], [1.119, 7.597, 12.126], [9.56, 9.828, 8.028], [6.336, 4.894, 12.586], [1.297, 8.131, 5.117], [8.432, 6.272, 9.852], [4.184, 0.572, 9.523], [8.597, 4.931, 5.417], [8.237, 0.607, 11.491], [7.77, 2.214, 9.413], [10.501, 8.931, 14.759], [0.085, 3.268, 6.029], [8.073, 8.361, 11.482], [4.883, 4.281, 10.604], [8.351, 9.051, 7.273], [9.152, 0.88, 7.858], [5.559, 10.349, 6.65], [8.319, 3.342, 11.69], [10.511, 7.414, 10.975], [2.138, 6.81, 7.293], [2.301, 2.246, 10.194], [9.351, 9.525, 9.603], [10.438, 0.725, 17.144], [1.668, 6.108, 12.505], [9.245, 4.48, 8.001], [2.243, 1.184, 7.683], [7.773, 6.522, 7.368], [8.951, 7.032, 11.167], [4.058, 8.172, 11.716], [9.147, 3.828, 6.492], [1.614, 5.299, 5.234], [7.918, 4.598, 12.633], [8.038, 7.598, 5.031], [1.598, 0.23, 5.281], [6.657, 4.666, 8.628], [1.607, 3.85, 6.039], [4.051, 5.562, 8.551], [10.165, 6.702, 6.397], [6.602, 9.758, 5.51], [8.65, 2.03, 10.792], [1.216, 6.734, 5.958], [9.047, 9.531, 14.64], [6.675, 9.971, 9.874], [5.142, 9.77, 9.415], [2.69, 1.112, 6.114], [4.858, 5.062, 12.005], [2.438, 8.401, 11.71], [8.077, 9.74, 10.63], [4.527, 8.556, 10.238], [1.173, 2.062, 11.406], [8.066, 5.465, 8.548], [4.338, 2.944, 8.508], [8.776, 5.927, 12.319], [8.619, 6.443, 5.995], [5.19, 9.317, 7.882], [2.451, 5.576, 8.305], [8.099, 9.102, 5.661], [6.302, 4.275, 20.973], [4.832, 7.776, 22.361], [3.537, 2.529, 22.736], [4.887, 9.738, 18.585], [5.979, 9.525, 22.786], [7.414, 3.841, 16.957], [0.381, 8.149, 13.411], [8.832, 4.277, 20.783], [7.807, 0.302, 16.916], [7.419, 6.025, 21.264], [2.168, 2.528, 21.261], [7.532, 2.51, 19.02], [10.227, 6.016, 18.007], [2.441, 7.806, 17.18], [2.169, 9.527, 21.258], [3.495, 4.274, 18.686], [0.73, 2.525, 22.787], [3.888, 0.973, 18.638], [3.243, 6.137, 15.227], [3.538, 9.53, 22.733], [3.536, 6.031, 22.734], [4.832, 0.775, 22.363], [1.082, 2.415, 17.405], [7.864, 5.882, 19.152], [8.862, 4.155, 18.439], [5.348, 7.34, 17.984], [5.727, 3.156, 14.749], [4.948, 4.653, 17.382], [4.986, 6.483, 16.189], [3.582, 7.777, 20.776], [2.37, 9.609, 19.109], [5.977, 6.025, 22.786], [2.487, 0.802, 17.178], [8.787, 6.028, 22.74], [10.095, 2.529, 18.856], [8.948, 7.552, 18.611], [1.052, 4.278, 20.974], [7.626, 9.504, 19.141], [1.053, 7.778, 20.973], [0.731, 9.527, 22.786], [10.083, 7.777, 22.366], [10.17, 9.271, 18.605], [2.341, 2.515, 19.088], [6.486, 9.222, 17.376], [10.013, 3.678, 16.632], [1.222, 9.608, 17.328], [4.831, 4.275, 22.364], [8.832, 0.777, 20.782], [7.842, 7.864, 17.069], [8.789, 2.529, 22.741], [8.834, 7.776, 20.782], [10.187, 3.331, 14.739], [2.732, 6.107, 19.135], [7.42, 2.527, 21.266], [5.263, 1.58, 17.015], [6.393, 10.832, 14.676], [3.463, 4.471, 12.7], [3.582, 0.777, 20.777], [6.304, 0.777, 20.974], [10.085, 0.776, 22.365], [1.054, 0.777, 20.97], [2.168, 6.029, 21.26], [3.668, 7.991, 18.774], [5.979, 2.526, 22.791], [7.42, 9.527, 21.263], [8.989, 0.644, 18.584], [6.306, 7.776, 20.973], [10.082, 4.276, 22.368], [8.788, 9.529, 22.739], [1.254, 6.133, 16.666], [3.58, 4.277, 20.779], [0.73, 6.027, 22.788], [1.007, 3.555, 12.069], [5.218, 8.603, 15.726], [3.858, 0.641, 14.575], [2.013, 4.781, 11.368], [2.05, 4.315, 17.248], [9.038, 1.794, 14.622], [8.147, 0.419, 15.137], [5.238, 1.627, 15.249], [6.091, 2.999, 17.878], [1.405, 2.322, 15.147], [2.074, 0.896, 14.309], [1.248, 9.988, 15.053], [10.706, 7.982, 16.08], [8.34, 4.286, 14.165], [6.924, 4.25, 15.301], [5.026, 9.712, 14.381], [4.85, 2.721, 19.128], [0.886, 5.175, 14.853], [4.475, 6.616, 11.884], [2.399, 5.345, 13.966]]}, "run_times": ["melt and quench of 2 cells with the learned potential PET-MAD, 64 runs (164 atoms): 2,243 to 5,578 s each on 4 vCPUs (AMD EPYC, Intel Xeon).", "r²SCAN relaxation, 128 runs (164 atoms): 92 to 671 s each on 16 vCPUs (AMD EPYC, Intel Xeon).", "HSE06 single point, 4 runs (164 atoms): 344 to 856 s each on 16 vCPUs (AMD EPYC, Intel Xeon)."]}